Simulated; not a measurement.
{"material": "amorphous Sb₃₉S₃₄Se₂₇", "nominal_atomic_percent": {"S": 34.0, "Sb": 39.0, "Se": 27.0}, "how_its_cells_were_made": "A learned potential (a NEP) cooled 6 melts of about 100 atoms (starting temperature 1200 K) at 0.7 to 2.1 K/ps, under 0.3 GPa, and another, PET-MAD, annealed them. VASP, in r²SCAN+rVV10 without spin, then relaxed each glass's atoms and volume at 0 K. The melts were cooled under a load, which was chosen to bring six trial glasses near their measured densities. So fast a quench leaves more disorder than a real glass has, and the composition may really crystallise or unmix.", "cell": "Number 5 of 6. One cell's values scatter about the glass's.", "atoms_in_the_cell": {"S": 33, "Sb": 38, "Se": 26}, "structure": {"method": "A learned potential's quench, last relaxed in r²SCAN+rVV10 by our DFT code.", "cubic_cell_side_angstrom": 14.064, "positions_angstrom": {"S": [[0.53, 12.35, 12.67], [4.69, 12.27, 11.79], [12.94, 10.37, 1.71], [9.02, 4.26, 0.6], [1.2, 7.91, 2.56], [10.56, 3.05, 8.8], [7.56, 0.18, 11.83], [13.08, 0.84, 10.49], [10.47, 10.18, 4.41], [4.22, 13.77, 7.92], [10.13, 12.77, 7.2], [5.3, 4.99, 1.54], [2.77, 10.56, 0.73], [3.02, 7.11, 13.4], [1.27, 1.79, 13.32], [13.97, 6.28, 5.6], [7.64, 0.96, 8.17], [12.26, 3.24, 5.07], [10.66, 2.15, 12.25], [5.98, 6.83, 7.41], [6.2, 13.22, 0.9], [0.05, 3.39, 8.13], [12.56, 5.93, 10.23], [6.83, 6.24, 12.72], [11.59, 1.37, 1.72], [7.34, 7.55, 3.75], [8.21, 12.88, 3.78], [3.76, 1.64, 1.85], [4.48, 1.91, 5.2], [5.71, 9.43, 13.77], [9.73, 5.85, 6.06], [2.43, 1.4, 10.0], [2.34, 10.64, 9.34]], "Sb": [[5.89, 1.67, 9.79], [2.49, 11.48, 6.84], [11.18, 8.02, 10.16], [0.74, 13.05, 9.83], [10.17, 4.68, 12.47], [12.54, 8.77, 3.6], [8.69, 5.45, 3.87], [10.18, 11.96, 2.61], [3.18, 4.84, 0.32], [5.55, 5.45, 10.77], [12.53, 7.23, 0.08], [1.19, 10.86, 2.57], [12.84, 10.67, 12.15], [13.24, 0.4, 13.09], [2.59, 0.91, 3.87], [9.07, 8.04, 7.04], [4.36, 8.69, 8.0], [6.58, 11.63, 9.22], [8.46, 3.3, 7.44], [0.54, 3.95, 4.96], [0.71, 8.74, 9.26], [9.61, 1.25, 0.19], [12.09, 4.86, 8.03], [6.7, 11.38, 2.5], [5.66, 13.73, 5.87], [4.08, 9.92, 11.97], [6.93, 12.05, 12.96], [5.55, 6.55, 5.05], [9.69, 13.53, 10.75], [11.91, 11.48, 6.16], [3.93, 8.41, 1.21], [6.66, 4.02, 13.76], [2.95, 1.85, 7.48], [2.72, 0.05, 0.27], [1.9, 7.53, 4.81], [0.57, 2.86, 10.5], [11.31, 0.82, 6.43], [11.79, 3.72, 2.51]], "Se": [[5.96, 9.15, 10.14], [8.92, 7.0, 9.45], [2.64, 6.98, 9.06], [0.79, 13.47, 1.93], [6.65, 4.18, 4.79], [0.59, 13.28, 7.11], [6.38, 10.97, 6.75], [0.73, 9.6, 6.1], [7.43, 3.63, 10.62], [9.29, 2.07, 5.25], [12.5, 4.64, 13.71], [4.8, 3.53, 8.24], [0.5, 8.72, 11.89], [4.2, 8.87, 4.84], [3.32, 5.3, 4.59], [10.5, 12.89, 13.22], [11.09, 7.12, 2.29], [12.63, 11.48, 9.69], [12.17, 13.49, 4.39], [0.31, 3.94, 2.37], [8.65, 10.2, 1.3], [10.34, 7.68, 12.86], [3.89, 3.82, 12.07], [3.76, 12.63, 4.24], [11.53, 8.62, 7.36], [8.94, 11.05, 10.19]]}}, "density": {"method": "The volume that VASP's r²SCAN+rVV10 gave after the learned potential's quench.", "known_error": "It was about 4% under the measured density in 32 chalcogenide glasses and films.", "g_per_cm3": 4.62}, "thermal_conductivity": {"method": "Calculated by the harmonic theory of Allen and Feldman, in r²SCAN+rVV10 without spin, by our plane-wave PAW DFT code. That relaxed the cell's atoms again at its volume, to 0.003 eV/Å, and found its force constants by perturbation theory, at 300 eV and Γ. They were interpolated to 4×4×4 wavevectors. The long-ranged forces of the Born charges are left out in this cell, where the filled and empty levels at that k-point, which may be a defect's, lie within 0.5 eV, and the levels there are smeared by 0.05 eV. A mode's diffusivity sums its couplings to the others by the heat flux, and we gave that sum's delta function a Gaussian's standard deviation of 0.42 meV, which is four spacings of the lower half of the modes. The modes have Bose–Einstein statistics, and the structure is frozen at every temperature. Anharmonicity, the long free paths of sound waves, any electrons' heat and a film's interfaces are left out.", "known_error": "It usually reads low, and it failed its check on changes. For about 35 chalcogenide glasses and films at room temperature, it gave a median of about 0.75 of the measured value, and 0.6 to 1.15 for eight in ten. Most bulk selenides read about 0.7, as did Ge₂Sb₂Te₅, the best-measured film, while one laboratory's films and two Te-rich glasses mostly read high. It followed the changes among bulk Ge–Ga–Se glasses, but among like tellurides it did worse than assuming none. Other temperatures are unchecked, and many such glasses soften or crystallise below 600 K.", "cautions": ["Some of these results are doubtful; see the notes after them."], "at_300_k_w_per_m_k": 0.183, "along_x_y_and_z_at_300_k_w_per_m_k": [0.187, 0.175, 0.187], "by_temperature_w_per_m_k": {"100 K": 0.16, "150 K": 0.172, "200 K": 0.178, "250 K": 0.181, "300 K": 0.183, "400 K": 0.185, "500 K": 0.186, "600 K": 0.186}, "notes_on_the_results": {"cautions": ["In this cell, some interpolated modes away from Γ are imaginary, and are left out."]}}, "notes_on_the_results": {"remarks": ["1 of the 6 melts showed Bragg peaks at first, and ended amorphous only when cooled again, faster."]}, "run_times": ["r²SCAN+rVV10 relaxation, perturbation theory and Allen–Feldman sums in our DFT code (97 atoms): 650 s on 16 vCPUs (AMD EPYC)."]}